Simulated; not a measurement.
{"material": "amorphous Al₅₀La₅₀ oxide", "family": "amorphous high-κ oxides", "design": {"base": "Al", "second": "La", "second_percent": 50, "third": null, "third_percent": 0, "fourth": null, "fourth_percent": 0, "nitrogen": 0}, "nominal_atomic_percent": {"Al": 20.0, "La": 20.0, "O": 60.0}, "method": "One cell of this glass, which learned potentials quenched from the melt and DFT then relaxed. One cell's values scatter about the glass's. Springs kept the hot anions from pairing. So fast a quench leaves more disorder than a real glass has, and the composition may really crystallise or unmix. VASP then calculated the cells in r²SCAN+rVV10 at one k-point, without spin. A cell counts as relaxed if no force is over 0.15 eV/Å. A learned potential proposes how the ions follow a strain or a field, and directions in which it slides are pinned. That can leave one cell's modulus a fifth too high. The moduli are Voigt's averages, an upper bound. Neighbours are counted within 1.32 times the cation's usual distance to its three nearest anions, and their means are over the cations. The mean bond length averages each kind of bond's median. The formation energy is from the elements' crystals and molecules, whose runs had their own cutoff and k-meshes, with no correction. The electrons' responses are plain r²SCAN's. The spectrum is of independent electrons on a finer mesh, with the empty bands raised by HSE06's shift. Tauc's line is fitted where α is 30,000 to 200,000 per cm, and no gap is given where it ends well below the cells' lowest transitions. The index is at 633 nm, from ε∞ in a finite field, with that spectrum's dispersion.", "check_against_measurements": {"summary": "Against measurements on dense films and bulk glasses of oxides and oxynitrides, this method's mean error, and its root-mean-square error in a change, were: density 1% low and 5% (45 cases); Young's modulus 18% low and 21% (29 cases); index 1% high and 3% (34 cases); dielectric constant κ 3% low and 37% (76 cases); Tauc gap 13% low and 23% (31 cases, and 1 with no value). Over amorphous materials of all sorts, they were 1% high and 2% for 50 bond lengths, and 1% high and 13% for 53 coordination numbers. No formation energy or thermal conductivity was compared.", "properties": {"density": {"bar": "met", "least_change_taken_as_resolved": "12%"}, "Young's modulus": {"bar": "missed, with an error in a change of 21% (23% among films), against a bar of 11% and 64% for predicting no change", "least_change_taken_as_resolved": "26%"}, "refractive index": {"bar": "missed, with an error in a change of 4.1% among films, against a bar of 3.5% and 19% for predicting no change", "least_change_taken_as_resolved": "7%"}, "dielectric constant κ": {"bar": "missed, with an error in a change of 37% (45% among films), against a bar of 15% and 90% for predicting no change", "least_change_taken_as_resolved": "57%"}, "Tauc gap": {"bar": "missed, with an error in a change of 23%, against a bar of 9% and 39% for predicting no change", "least_change_taken_as_resolved": "26%"}, "mean bond length": {"bar": "missed, with an error in a change of 2.7% among films, against a bar of 2% and 22% for predicting no change", "least_change_taken_as_resolved": "4%"}, "mean coordination number": {"bar": "missed, with an error in a change of 13% (15% among films), against a bar of 10% and 69% for predicting no change", "least_change_taken_as_resolved": "17%"}}}, "known_limit": "In the comparison with measurements, five of nine films with much La or Zr had a calculated κ of 1.6 to 1.8 times the measured one, though two of LaLuO₃ had a third too little. So a rise in κ that comes from adding either may not be real.", "atoms_in_the_cell": {"Al": 20, "La": 20, "O": 60}, "density_g_per_cm3": 4.978, "youngs_modulus_gpa": 100.887, "mean_coordination": 5.6, "mean_bond_length_angstrom": 2.244, "formation_energy_ev_per_atom": -3.514, "static_dielectric_constant": 16.892, "refractive_index": 1.891, "tauc_gap_ev": 5.706, "bulk_modulus_gpa": 83.857, "shear_modulus_gpa": 38.818, "electronic_dielectric_constant": 3.49, "hse06_gap_between_levels_at_gamma_ev": 5.327, "failures": [], "structure_from_the_learned_potential": {"cubic_cell_side_angstrom": 11.246, "positions_angstrom": {"Al": [[8.207, 8.735, 6.705], [10.363, 9.77, 1.876], [11.226, 0.309, 10.765], [7.338, 4.142, 1.672], [1.702, 9.281, 0.706], [2.109, 1.677, 8.652], [10.905, 1.785, 1.948], [8.55, 0.366, 6.883], [5.82, 7.2, 7.718], [1.469, 3.016, 5.951], [1.557, 4.191, 1.803], [7.272, 8.817, 2.434], [2.635, 10.028, 9.229], [9.928, 5.774, 9.514], [0.382, 3.081, 10.671], [2.671, 7.516, 7.207], [9.698, 8.106, 4.254], [3.216, 4.951, 4.18], [5.382, 2.886, 5.233], [2.877, 0.012, 6.313]], "La": [[1.83, 6.38, 10.058], [11.15, 5.942, 6.291], [6.87, 5.488, 10.173], [4.833, 10.106, 0.615], [4.393, 2.986, 0.325], [4.082, 4.201, 8.085], [1.677, 8.197, 3.739], [5.297, 9.52, 5.36], [8.079, 1.893, 10.759], [7.175, 1.02, 3.452], [6.892, 5.834, 4.72], [9.541, 3.583, 4.174], [10.885, 0.557, 4.887], [7.955, 9.082, 10.435], [10.186, 5.98, 1.449], [3.013, 0.776, 3.188], [7.774, 3.479, 7.22], [5.559, 0.755, 8.641], [4.168, 6.504, 1.351], [10.911, 9.29, 8.269]], "O": [[5.013, 1.459, 4.316], [4.581, 4.445, 5.131], [9.147, 6.83, 10.712], [1.439, 7.696, 5.977], [2.105, 11.241, 7.951], [10.529, 9.587, 3.653], [11.096, 3.771, 2.196], [2.925, 8.16, 0.076], [11.175, 11.222, 1.311], [3.488, 6.649, 3.667], [4.353, 7.83, 6.919], [1.426, 10.359, 10.523], [1.842, 3.185, 0.38], [6.722, 11.152, 10.74], [8.428, 4.264, 0.318], [1.468, 5.886, 1.323], [6.932, 2.428, 1.646], [9.489, 1.485, 2.957], [2.473, 5.91, 7.853], [3.648, 2.049, 9.39], [8.028, 7.879, 3.714], [3.108, 4.047, 2.641], [0.697, 1.631, 9.657], [10.987, 2.944, 5.841], [8.694, 8.835, 8.341], [5.532, 2.606, 6.961], [6.999, 3.397, 4.682], [4.543, 11.06, 6.765], [2.1, 8.52, 8.555], [1.789, 4.549, 5.126], [2.618, 9.829, 2.109], [6.833, 7.725, 6.339], [0.205, 8.51, 1.249], [7.48, 10.31, 6.285], [10.795, 6.797, 3.819], [3.891, 5.256, 10.425], [5.834, 4.928, 1.235], [4.231, 10.353, 9.685], [4.257, 0.937, 1.283], [6.261, 7.674, 9.33], [6.197, 8.064, 1.25], [0.923, 1.602, 3.155], [6.066, 5.444, 7.687], [8.742, 4.78, 8.772], [2.112, 1.402, 5.554], [8.842, 5.191, 5.758], [10.439, 2.02, 0.218], [8.236, 5.091, 2.855], [8.67, 9.478, 1.562], [10.984, 6.758, 8.507], [11.139, 4.722, 10.318], [6.224, 10.061, 3.141], [9.705, 8.169, 5.991], [2.797, 10.102, 4.973], [8.647, 1.456, 5.5], [10.186, 10.971, 6.921], [7.971, 1.286, 8.255], [6.234, 3.106, 9.866], [9.946, 10.595, 10.081], [1.977, 3.069, 7.617]]}}, "structure_relaxed_by_dft": {"cubic_cell_side_angstrom": 11.258, "positions_angstrom": {"Al": [[8.194, 8.746, 6.707], [10.378, 9.796, 1.882], [11.258, 0.293, 10.771], [7.35, 4.149, 1.668], [1.707, 9.266, 0.711], [2.121, 1.674, 8.681], [10.908, 1.775, 1.943], [8.58, 0.357, 6.885], [5.807, 7.209, 7.711], [1.459, 3.046, 5.976], [1.562, 4.203, 1.819], [7.282, 8.847, 2.434], [2.639, 10.024, 9.235], [9.944, 5.78, 9.538], [0.378, 3.086, 10.701], [2.657, 7.508, 7.212], [9.699, 8.108, 4.262], [3.257, 4.97, 4.18], [5.392, 2.89, 5.228], [2.836, 0.014, 6.32]], "La": [[1.849, 6.359, 10.068], [11.128, 5.9, 6.298], [6.872, 5.512, 10.18], [4.833, 10.136, 0.598], [4.399, 2.998, 0.342], [4.108, 4.193, 8.112], [1.664, 8.171, 3.746], [5.276, 9.528, 5.37], [8.089, 1.912, 10.762], [7.166, 1.017, 3.46], [6.898, 5.828, 4.722], [9.539, 3.557, 4.168], [10.906, 0.528, 4.875], [7.985, 9.096, 10.451], [10.201, 5.988, 1.467], [2.994, 0.752, 3.186], [7.785, 3.478, 7.243], [5.567, 0.754, 8.628], [4.182, 6.537, 1.359], [10.917, 9.262, 8.255]], "O": [[4.986, 1.473, 4.306], [4.642, 4.472, 5.107], [9.169, 6.848, 10.732], [1.419, 7.673, 5.985], [2.106, 11.251, 7.975], [10.534, 9.597, 3.665], [11.098, 3.773, 2.176], [2.923, 8.148, 0.06], [11.213, 11.238, 1.311], [3.541, 6.67, 3.67], [4.34, 7.841, 6.916], [1.45, 10.358, 10.546], [1.845, 3.199, 0.391], [6.735, 11.179, 10.74], [8.435, 4.271, 0.31], [1.468, 5.907, 1.355], [6.942, 2.434, 1.65], [9.495, 1.442, 2.944], [2.507, 5.905, 7.883], [3.668, 2.045, 9.416], [8.037, 7.88, 3.694], [3.127, 4.071, 2.636], [0.714, 1.632, 9.693], [10.982, 3.125, 5.9], [8.682, 8.855, 8.343], [5.53, 2.603, 6.957], [7.021, 3.365, 4.694], [4.512, 11.085, 6.749], [2.088, 8.525, 8.552], [1.846, 4.558, 5.139], [2.639, 9.807, 2.113], [6.815, 7.744, 6.331], [0.2, 8.521, 1.269], [7.471, 10.334, 6.304], [10.792, 6.795, 3.821], [3.913, 5.248, 10.451], [5.852, 4.953, 1.241], [4.242, 10.353, 9.677], [4.242, 0.943, 1.295], [6.268, 7.674, 9.326], [6.21, 8.12, 1.23], [0.916, 1.632, 3.158], [6.074, 5.455, 7.68], [8.757, 4.786, 8.785], [2.035, 1.399, 5.57], [8.831, 5.198, 5.747], [10.443, 2.012, 0.215], [8.249, 5.079, 2.864], [8.674, 9.54, 1.574], [10.995, 6.747, 8.511], [11.155, 4.734, 10.349], [6.225, 10.071, 3.171], [9.692, 8.172, 5.998], [2.73, 10.119, 4.982], [8.701, 1.439, 5.497], [10.219, 10.968, 6.904], [7.995, 1.285, 8.256], [6.246, 3.127, 9.831], [9.979, 10.576, 10.094], [2.001, 3.058, 7.634]]}}, "run_times": ["melt and quench on the learned potential PET-MAD-S 1.6 (with VASP's single points, to correct its pressure), 6 runs (100 atoms): 3,581 to 4,133 s each on 4 vCPUs (Intel Xeon).", "r²SCAN+rVV10 relaxation in VASP, 6 runs (100 atoms): 363 to 1,317 s each on 16 vCPUs (AMD EPYC, Intel Xeon).", "r²SCAN response to a field in VASP, 4 runs (100 atoms): 1,412 to 2,972 s each on 16 vCPUs (AMD EPYC, Intel Xeon).", "r²SCAN+rVV10 force constants in VASP, 4 runs (100 atoms): 551 to 1,227 s each on 16 vCPUs (AMD EPYC, Intel Xeon).", "r²SCAN+rVV10 elastic constants in VASP, 6 runs (100 atoms): 739 to 1,664 s each on 16 vCPUs (AMD EPYC).", "HSE06 levels in VASP, 4 runs (100 atoms): 163 to 341 s each on 16 vCPUs (AMD EPYC, Intel Xeon).", "r²SCAN optical spectrum in VASP, 4 runs (100 atoms): 434 to 813 s each on 16 vCPUs (AMD EPYC, Intel Xeon)."]}